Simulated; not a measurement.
{"formula": "KPaP2", "space_group": "R-3m", "property": "effective masses", "method": {"name": "r²SCAN+rVV10 without spin–orbit coupling or phonons, as the bare bands' conductivity masses, averaged over each edge's carriers at 300 K", "program": "The DFT code and BoltzTraP2 26.3.1"}, "notes": ["A carrier's mass is the harmonic mean over directions.", "The distance to the next band is the least at one k-point, among the states within 0.1 eV of the edge.", "In reality an actinide's 5f bands are much changed by spin–orbit coupling and by correlation, which are left out, so the figures for any edge that is made of them are only a rough guide.", "Coordinates of k are in the reciprocal axes of the conventional cell.", "The remaining notes are on the crystal's structure and ground state.", "Few compounds of Pa have been made, so a missing competing phase is likelier than usual.", "The gap in r²SCAN+rVV10 is typically 20 to 30% too narrow, by our tests."], "caution": "Some of these results are doubtful; see the notes after them.", "structure": {"cell": {"a": 4.153, "c": 22.04}, "sites": [["K", "3a", 0, 0, 0], ["Pa", "3b", 0, 0, 0.5], ["P", "6c", 0, 0, 0.2289]], "relaxed_in": "r²SCAN+rVV10", "starting_structure": "a calculated one from the Alexandria database"}, "values": {"electron_mass_mₑ": 4.3, "electron_masses_by_direction_mₑ": {"in the ab plane": 6.5, "along c": 2.6}, "electron_density_of_states_mass_mₑ": 11, "effective_density_of_conduction_states_at_300_K_per_cm3": 9.2e+20, "conduction_bottom_at": "near k = (0, 0.23, 1.47)", "distance_to_the_next_conduction_band_eV": 0.12, "hole_mass_mₑ": 2.0, "hole_masses_by_direction_mₑ": {"in the ab plane": 1.4, "along c": 40}, "hole_density_of_states_mass_mₑ": 12, "effective_density_of_valence_states_at_300_K_per_cm3": 9.9e+20, "valence_top_at": "near k = (0.2, 0.2, 1.4)", "distance_to_the_next_valence_band_eV": 0.19}, "ground_state": {"method": "r²SCAN+rVV10", "program": "dft", "energy_above_hull_meV_per_atom": 0, "magnetic_order": "none"}, "notes_on_the_results": {"on_the_method": {"known_error": "We have no test on bands as narrow as its electrons', whose masses depend strongly on the functional, and whose real carriers often hop as small polarons."}}, "run_times": {"this_property": ["r²SCAN+rVV10 single point with band energies, 6 runs (4 atoms, 100 k-points): from 5 s (bands at 2 k-points) to 23 s (bands at 320 k-points) on 4 vCPUs (Intel Xeon), summing to 69 s.", "BoltzTraP2, band interpolation and Boltzmann transport (4 atoms, 6 bands, 585 irreducible k-points): 11 s on 4 vCPUs (AMD EPYC).", "Together these used 5.3 vCPU-minutes."]}}